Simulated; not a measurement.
{"formula": "C12H12FN5O3", "space_group": "P-1", "property": "refractive index and optical absorption", "method": {"name": "r²SCAN+rVV10 by independent particles, moved to HSE06's gap, without excitons, local fields, phonons or spin–orbit coupling", "program": "dft", "known_error": "In our tests on three crystals of molecules or rare-gas atoms the refractive index was 6 to 9% too high, partly because their relaxed cells are denser than the measured ones."}, "notes": ["Local fields, which are strong in a molecule or a molecular ion, would lower the index most along its bonds, and can halve the birefringence, though they hardly changed a carbonate's.", "The onsets rest on HSE06's gap, which is too narrow in such crystals, and leave out excitons, which lower a real edge and so take back much of that error, or reverse it. In our two tests, that gap lay 0.3 and 0.4 eV above the measured edge of absorption.", "Coordinates of k are in the reciprocal axes of the conventional cell.", "The remaining notes are on the crystal's structure and ground state.", "In a crystal of molecules, the gap in r²SCAN+rVV10 was typically 35 to 45% narrower than by G₀W₀ in our tests."], "structure": {"cell": {"a": 7.067, "b": 8.214, "c": 10.937, "alpha": 109.1, "beta": 90.36, "gamma": 96.13}, "sites": [["C", "2i", 0.0407, 0.3232, 0.2531], ["C", "2i", 0.0259, 0.8041, 0.8624], ["C", "2i", 0.077, 0.2438, 0.794], ["C", "2i", 0.0829, 0.5665, 0.6747], ["C", "2i", 0.2158, 0.8226, 0.9038], ["C", "2i", 0.2403, 0.0532, 0.6776], ["C", "2i", 0.2738, 0.5782, 0.7146], ["C", "2i", 0.3162, 0.9158, 0.5848], ["C", "2i", 0.3354, 0.7096, 0.8296], ["C", "2i", 0.3517, 0.1446, 0.7897], ["C", "2i", 0.3953, 0.4469, 0.6345], ["C", "2i", 0.4076, 0.0108, 0.2725], ["H", "2i", 0.0336, 0.6733, 0.1693], ["H", "2i", 0.0705, 0.111, 0.0791], ["H", "2i", 0.0339, 0.4651, 0.5853], ["H", "2i", 0.1114, 0.8469, 0.4404], ["H", "2i", 0.1883, 0.3399, 0.2865], ["H", "2i", 0.275, 0.9218, 0.9917], ["H", "2i", 0.2805, 0.3653, 0.9506], ["H", "2i", 0.3067, 0.7205, 0.4125], ["H", "2i", 0.2649, 0.043, 0.2619], ["H", "2i", 0.3359, 0.6546, 0.0872], ["H", "2i", 0.3488, 0.5261, 0.1609], ["H", "2i", 0.4362, 0.2184, 0.4473], ["O", "2i", 0.2872, 0.5375, 0.0837], ["O", "2i", 0.3295, 0.3597, 0.5218], ["O", "2i", 0.4507, 0.5729, 0.3164], ["N", "2i", 0.0681, 0.1173, 0.6817], ["N", "2i", 0.2331, 0.815, 0.4738], ["N", "2i", 0.2444, 0.2651, 0.863], ["N", "2i", 0.4704, 0.8819, 0.1821], ["N", "2i", 0.4948, 0.8896, 0.6176], ["F", "2i", 0.48, 0.2649, 0.1281]], "relaxed_in": "r²SCAN+rVV10", "starting_structure": "a measured one from the Crystallography Open Database"}, "values": {"refractive_index_at_long_wavelengths": 1.78, "electronic_permittivity": 3.18, "refractive_index_at_589_nm": 1.83, "refractive_index_at_589_nm_by_polarisation": {"at 37° from b": 1.49, "at 24° from a": 1.93, "at 55° from b": 2.03}, "birefringence_at_long_wavelengths": 0.481, "birefringence_at_589_nm": 0.544, "abbe_number": 21, "onset_of_direct_absorption_at_1_per_μm_eV": 4.52, "onset_above_band_gap_eV": 0.05, "onset_of_direct_absorption_at_10_per_μm_eV": 4.55, "direct_absorption_at_589_nm_per_μm": 0, "efficiency_of_an_ideal_solar_cell_0.5_μm_thick_by_direct_absorption_percent": 0.0}, "ground_state": {"method": "r²SCAN+rVV10", "program": "dft", "energy_above_hull_meV_per_atom": 193, "magnetic_order": "none"}, "notes_on_the_results": {"notes": ["Every transition is moved up by 0.80 eV, which makes the least direct gap 4.52 eV, as in HSE06. The band gap in HSE06 is 4.47 eV, and without phonons nothing is absorbed between the two.", "The transition across r²SCAN+rVV10's least direct gap, at the zone-boundary point k = (0.5, 0, 0), is forbidden or nearly so: its Kane energy 2|p|²/m is under 0.01 eV. The first transition at that point whose mean Kane energy is 1 eV or more lies 0.04 eV higher. But absorption is strong just above that gap, so the transition across the least direct gap doesn't describe the edge.", "Some polarisation reaches 1 per μm at 4.52 eV, and at 5.03 eV all of them do, a spread of 0.52 eV. The first polarisation lies at 57° from b and the last at 45° from b, 80° apart.", "Up to 12 eV, the mean ε₂, smoothed by 0.1 eV, has peaks of 3.4 at 4.7 eV, 4.6 at 5.2 eV, 3.7 at 6.5 eV and 1.8 at 8.4 eV.", "The remaining notes are on the crystal's structure and ground state.", "Its volume ends 8% smaller than in the measured structure from which it began. The calculation leaves out thermal and zero-point expansion."]}, "run_times": {"this_property": ["HSE06 single point with band energies (66 atoms, 12 k-points, bands at 7 k-points): 2.1 min on 16 vCPUs (Intel Xeon).", "r²SCAN+rVV10 single point with independent-particle optics (66 atoms, 32 k-points, 261 bands, k·p interpolation between the k-points): 74 s on 16 vCPUs (Intel Xeon).", "r²SCAN+rVV10 single point with independent-particle optics (66 atoms, 32 k-points, 1 k-point for the optics, 97 empty bands): 36 s on 16 vCPUs (Intel Xeon).", "Together these used 63 vCPU-minutes."]}}